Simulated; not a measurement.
{"formula": "BaSrIr2", "space_group": "Amm2", "property": "optical response and colour of a metal", "method": {"name": "r²SCAN", "program": "dft", "known_error": "In our tests on 21 metals, its reflectance near 633 nm missed the measured one by 4 percentage points in the median, but by 19 to 28 in copper, TiN and AuAl₂, and in an earlier test by 38 in VN."}, "notes": ["The spectrum is that of independent particles, without local fields or spin–orbit coupling. The free electrons' damping isn't calculated, but taken as 0.1 eV. The transitions between bands are smeared by 0.1 eV, and their lifetimes, which would smooth peaks and dips, are left out.", "A reflectance is a flat surface's at normal incidence, and the colour is that of its mirror reflection in daylight. They and ε are means over polarisations. The film is free-standing and has that mean ε, and the sunlight is AM1.5G. The sphere is far smaller than the wavelength, and a value for a range is a mean over photon energy.", "The lowest plasmon is taken as the first energy at which ε₁ rises through zero with an ε₂ under 2, or under 5 if that zero is sharp. The strongest peak of energy loss can lie far higher. Over 8 eV ε₁ often grazes zero, so the plasmon can be many eV wide, and another zero could have counted. Its energy hasn't been tested against measurement."], "structure": {"cell": {"a": 4.562, "b": 4.89, "c": 10.582}, "sites": [["Ba", "2a", 0, 0, 0], ["Sr", "2b", 0.5, 0, 0.2925], ["Ir", "2a", 0, 0, 0.6891], ["Ir", "2b", 0.5, 0, 0.6167]], "relaxed_in": "r²SCAN", "starting_structure": "a calculated one from the Alexandria database"}, "values": {"unscreened_plasma_energy_of_free_electrons_eV": 2.74, "least_unscreened_plasma_energy_over_polarisations_eV": 2.18, "polarisation_of_plasmon_and_onset": "along a", "lowest_plasmon_eV": 10.14, "interband_onset_eV": null, "reflectance_percent": {"450 nm": 40, "550 nm": 40, "633 nm": 39, "650 nm": 38}, "permittivity_at_633_nm": {"ε1": 8.5, "ε2": 13}, "interband_ε2": {"0.5 eV": 34, "0.75 eV": 16, "1 eV": 11, "1.25 eV": 11, "1.5 eV": 12, "2 eV": 13, "3 eV": 11, "5 eV": 7.2}, "colour_CIELAB": {"L*": 70, "a*": -1, "b*": 0, "C*": 1}, "sunlight_absorbed_by_an_opaque_piece_percent": 59, "daylight_through_a_10_nm_film_percent": 31, "width_of_hyperbolic_range_eV": 0.0, "absorption_of_a_small_sphere_in_water_um2_per_um3": {"400 to 700 nm": 12, "700 to 1350 nm": 7.1}, "mean_interband_ε2_from_800_to_2500_nm": 15}, "ground_state": {"method": "r²SCAN", "program": "dft", "energy_above_hull_meV_per_atom": 36, "magnetic_order": "none"}, "notes_on_the_results": {"notes": ["The free electrons' plasma energy is 2.74 eV (3.6 along a, 2.2 along b and 2.3 along c). The plasmon is given for light polarised along a, where the crystal conducts best. That polarisation's ε₁ first rises through zero at 1.00 eV, but with an ε₂ of 16 that is too damped to count as a plasmon. The lowest zero that is sharp, or has little loss, is the plasmon at 10.14 eV.", "Up to 8 eV, the mean ε₂ of the transitions between bands has a local peak of 14 at 2.4 eV. For light polarised along a, the ε₂ of the transitions between bands is already over 1 at 0.3 eV, the lowest energy that is looked at, so no onset is given. A clear window, in which it stays under 1 just above the plasmon, is looked for only where the plasmon lies under 5 eV.", "At 633 nm, by axis, ε is 9.3 + 20i along a, 8.3 + 8.8i along b and 7.9 + 8.4i along c. Depending on the polarisation, it reflects 49% along a, 34% along b and 34% along c, a contrast of 16 points by the unrounded values.", "The absorption of a small sphere of it in water has no strong, clear peak between 0.5 and 5 eV, but rises to 83 μm² per μm³ by 5 eV. The sphere's plasmon needs ε₁ near −3.5 and a small ε₂.", "From 2.49 eV to 4.91 eV, ε₁ is negative for one polarisation and positive for another, and that is the widest of several such stretches. But to count as hyperbolic it has to be larger in size than ε₂ in both, and no such range is 0.05 eV wide. Within that stretch it comes nearest at 3.49 eV, where ε is −10 + 13i along a, 6.9 + 8.6i along b and 4.3 + 10i along c."]}, "run_times": {"this_property": ["r²SCAN single point with independent-particle optics (4 atoms, 504 k-points, 252-point k-mesh for the optics, 81 bands, k·p interpolation between the k-points): 57 s on 4 vCPUs (AMD EPYC)."]}}